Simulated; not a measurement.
{"formula": "La4IrPd", "space_group": "C2/c", "property": "electric field gradients and quadrupole couplings", "method": {"name": "r²SCAN", "program": "our DFT code", "known_error": "These runs use's own PAW data, which differ from the ground state's."}, "notes": ["The gradients are for atoms at rest. Vzz is the tensor's principal value of largest size. A coupling is the size of eQVzz/h, for the isotope's tabulated quadrupole moment Q (Stone, IAEA, INDC(NDS)-0833, 2021). A site's number counts its element's sites in the structure's order.", "Spin–orbit coupling is left out, which can move the gradients at and beside Ir. In our tests it moved some heavy elements' by next to nothing, and Bi's in Bi₂Se₃ by over half."], "caution": "Some of these results are doubtful; see the notes after them.", "values": {"sites": {"La1": {"Vzz_1e21_V_per_m2": -3.95, "asymmetry": 0.61, "isotope": "139La", "quadrupole_coupling_size_MHz": 19.7, "highest_NQR_line_MHz": 4.05}, "La2": {"Vzz_1e21_V_per_m2": -9.3, "asymmetry": 0.68, "isotope": "139La", "quadrupole_coupling_size_MHz": 46.3, "highest_NQR_line_MHz": 9.44}, "Ir": {"Vzz_1e21_V_per_m2": -28.9, "asymmetry": 0.58, "Vzz_axis": "at 90° to its shortest bond (to La)", "isotope": "191Ir", "quadrupole_coupling_size_MHz": 571, "highest_NQR_line_MHz": 301}, "Pd": {"Vzz_1e21_V_per_m2": 9.77, "asymmetry": 0.81, "isotope": "105Pd", "quadrupole_coupling_size_MHz": 156, "highest_NQR_line_MHz": 42.5}}}, "structure": {"cell": {"a": 8.646, "b": 15.227, "c": 7.249, "beta": 126.28}, "sites": [["La", "8f", 0.2276, 0.2129, 0.2307], ["La", "8f", 0.2425, 0.0391, 0.7455], ["Ir", "4e", 0, 0.0911, 0.25], ["Pd", "4e", 0, 0.5992, 0.25]], "relaxed_in": "r²SCAN", "starting_structure": "a calculated one from the Alexandria database"}, "ground_state": {"method": "r²SCAN", "program": "our DFT code", "energy_above_hull_meV_per_atom": 58, "magnetic_order": "none"}, "notes_on_the_results": {"notes": ["By Löwdin's projections in our DFT code, Ir's d orbitals hold 8.04 electrons, and dxy + dx²−y² − (dxz + dyz)/2 − dz² is −0.06, with z along the axis of Vzz. These counts move charge from anions to cations, so they compare only between sites with like neighbours, and to about 0.03 electron. A positive imbalance makes Vzz more positive, but uneven p orbitals, which aren't counted, often outweigh it.", "The gradient at Pd is what is left of large parts that cancel. In our repeats of gradients over 0.3 × 10²¹ V/m² that passed our other checks, our DFT code's and VASP's sizes differed by over a quarter at 3 of 36 sites of Pd.", "The gradient at Ir is less sure than the known error says.", "At La1, La2 and Pd, a coarser mesh of k-points may change the gradient by up to a quarter, or by 0.04 × 10²¹ V/m² where it is small.", "Where the asymmetry is near 1, Vzz's sign and axis say little."]}, "run_times": {"this_property": ["Our DFT code, r²SCAN single point with electric field gradients (12 atoms, 540 k-points): 57 s on 16 vCPUs (Intel Xeon).", "Our DFT code, r²SCAN single point with electric field gradients on a coarser k-mesh as a check (12 atoms, 245 k-points): 1.8 min on 4 vCPUs (Intel Xeon).", "Our DFT code, r²SCAN single point (12 atoms, 245 k-points): 44 s on 16 vCPUs (Intel Xeon).", "Together these used 34 vCPU-minutes."]}}